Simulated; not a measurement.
{"series": "Permittivity and gap: a (hkl) superlattice of rutile TiO₂ and GeO₂, with 1 and 3 planes of cations in turn, stress-free", "what_changes": "the layers' plane", "about": "These values are gathered from the members' own records, and the series may have further members that aren't given here. A pair of members is compared in the methods that have both. The methods disagree on it if two put it in opposite orders, each by more than any stated margin, and it's otherwise too close to tell if one is within that margin. Signs are counted likewise. A percentage is null where the mean size is within the margin. Agreement between methods doesn't show that they're right.", "quantities": [{"quantity": "1000 over the static permittivity normal to the layers", "methods_and_checks": ["DFT in VASP at 0 K, in small ordered cells, from structures that the learned potential PET-MAD proposed. Each functional has its own relaxations. A ferroelectric cell's permittivity is that of one frozen domain. So a dopant or strain that makes it more polar can lower it here, and yet raise it at room temperature, by bringing the Curie point nearer. No such permittivity has a check against measurements. Of the checks against measurements that bear on such cells, r²SCAN+rVV10 passed 1 and missed 2, as the members' records say. None was of a superlattice. Undoped rutile TiO₂ is much too soft here. Its permittivity in r²SCAN+rVV10 is about 270 along a and 440 along c, against a measured 90 and 167 at room temperature, and 115 and 251 at 4 K (Samara and Peercy). So it probably turns polar too readily with strain or dopants. In PBEsol even the stress-free crystal distorts, by its vibration at (½, ½, ¼), which the real one doesn't."], "members": [{"r²SCAN+rVV10": 55.3, "PBEsol": 51.6, "LDA": 54.4}, {"r²SCAN+rVV10": 53.7, "PBEsol": 47.5, "LDA": 53.0}, {"r²SCAN+rVV10": 56.3, "PBEsol": 43.1, "LDA": 53.2}, {"note": "By formal charges, its ions' shifts give a polarisation in µC/cm² of 0 in r²SCAN+rVV10, 2.2 in PBEsol and 1 in the LDA. Its own record lists a doubt.", "r²SCAN+rVV10": 54.4, "PBEsol": 48.0, "LDA": 53.3}]}, {"quantity": "1000 over the mean static permittivity", "methods_and_checks": ["DFT in VASP at 0 K, in small ordered cells, from structures that the learned potential PET-MAD proposed. Each functional has its own relaxations. A ferroelectric cell's permittivity is that of one frozen domain. So a dopant or strain that makes it more polar can lower it here, and yet raise it at room temperature, by bringing the Curie point nearer. No such permittivity has a check against measurements. Of the checks against measurements that bear on such cells, r²SCAN+rVV10 passed 1 and missed 2, as the members' records say. None was of a superlattice. Undoped rutile TiO₂ is much too soft here. Its permittivity in r²SCAN+rVV10 is about 270 along a and 440 along c, against a measured 90 and 167 at room temperature, and 115 and 251 at 4 K (Samara and Peercy). So it probably turns polar too readily with strain or dopants. In PBEsol even the stress-free crystal distorts, by its vibration at (½, ½, ¼), which the real one doesn't."], "members": [{"r²SCAN+rVV10": 45.3, "PBEsol": 38.7, "LDA": 43.4}, {"r²SCAN+rVV10": 32.9, "PBEsol": 22.5, "LDA": 30.1}, {"r²SCAN+rVV10": 18.2, "PBEsol": 5.7, "LDA": 12.9}, {"note": "By formal charges, its ions' shifts give a polarisation in µC/cm² of 0 in r²SCAN+rVV10, 2.2 in PBEsol and 1 in the LDA. Its own record lists a doubt.", "PBEsol": 29.2}]}, {"quantity": "the permittivity between fields of ±1 MV/cm normal to the layers", "methods_and_checks": ["DFT in VASP at 0 K, in small ordered cells, from structures that the learned potential PET-MAD proposed. Each functional has its own relaxations. Of the checks against measurements that bear on such cells, r²SCAN+rVV10 passed none and missed 1, as the members' records say. None was of a superlattice."], "members": [{"r²SCAN+rVV10": 18.1, "PBEsol": 19.4, "LDA": 18.4}, {"r²SCAN+rVV10": 18.7, "PBEsol": 21.0, "LDA": 18.9}, {"r²SCAN+rVV10": 17.8, "PBEsol": 22.3, "LDA": 18.7}, {"note": "Its own record lists a doubt.", "r²SCAN+rVV10": 18.4, "PBEsol": 20.8, "LDA": 18.8}]}, {"quantity": "the gap, in eV", "methods_and_checks": ["DFT in VASP at 0 K, in small ordered cells, from structures that the learned potential PET-MAD proposed. Each functional has its own relaxations, but for the hybrids and any G₀W₀, which are on the r²SCAN+rVV10 structures. Of the checks against measurements that bear on such cells, HSE06 passed 1 and missed none, as the members' records say. None was of a superlattice."], "members": [{"r²SCAN+rVV10": 2.11, "PBEsol": 1.56, "LDA": 1.56, "HSE06": 3.52, "dielectric-dependent hybrid": 3.67}, {"r²SCAN+rVV10": 1.85, "PBEsol": 1.33, "LDA": 1.38, "HSE06": 3.13, "dielectric-dependent hybrid": 3.31}, {"r²SCAN+rVV10": 2.21, "PBEsol": 1.7, "LDA": 1.75, "HSE06": 3.51, "dielectric-dependent hybrid": 3.65}, {"note": "Its own record lists a doubt.", "r²SCAN+rVV10": 2.0, "PBEsol": 1.49, "LDA": 1.54, "HSE06": 3.3, "dielectric-dependent hybrid": 3.45}]}]}